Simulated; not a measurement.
{"material": "amorphous Ga₀.₆Ba₀.₄O₁.₃ on 4H-SiC", "family": "amorphous insulators on GaN and silicon carbide", "design": {"channel": "4H-SiC", "host": "Ga", "guest": "Ba", "share": 0.4, "nitrogen": 0}, "what": "one periodic stack of amorphous Ga₀.₆Ba₀.₄O₁.₃ and 4H-SiC(0001), with two interfaces", "formula": "Ba17Ga26C120H24O68Si120", "method": "Quenched from the melt with the learned potential PET-MAD, and partly relaxed in r²SCAN with the channel's inner planes held. The barriers use this stack's line-up, HSE06 edges for the channel, and dielectric-dependent PBE0 edges for the vibrating glass. The channel is two mirrored halves, whose backs are capped with hydrogen and face each other across a gap.", "check_against_measurements": {"summary": "Barriers for holes were compared with 18 photoemission values from three groups, mostly of simple oxides on GaN. A change of insulator within one group's values was 0.63 eV off, against 1.03 eV for predicting no change, but among the metal oxides alone it was hardly better than predicting no change. Barriers for electrons failed the same check (1.6 eV off, no better than no change), and oxynitrides, the interface's own dipole and the other properties are unchecked.", "properties": {"barrier for holes": {"bar": "missed, with an error in a change of 0.63 eV, where 0.5 was allowed and predicting no change gives 1.03", "least_change_taken_as_resolved": "0.65 eV"}}, "failed": {"barrier for electrons": "an error in a change of 1.63 eV, against a bar of 0.50 and 1.60 for predicting no change"}}, "known_limit": "Against 12 measured cases on GaN and SiC, ten of this method's conduction edges were within about 0.8 eV, as often high as low. MgO's was about 3 eV too low, and that of an oxide of Al and Ti 1.5 eV too high. So a change in the barrier for electrons between insulators was no better than predicting none.", "caveats": ["By our own rule, a cell is partly crystallised if its cations' strongest Bragg peak is over half a perfect crystal's. Glassy ones have 0.15 to 0.4 of it, and some lie between.", "The hybrid's gaps of these glasses can miss those of real films by about 2 eV either way. Silica's is 9.9 eV against a measured 8.9 (Afanas'ev and Stesmans, 2000), and MgO's barriers on GaN are 2.3 eV for holes and 0.1 for electrons, against a measured 1.2 and 2.8 (Supardan and colleagues, 2019)."], "quench_ps": 13.8, "partly_crystallised": false, "strongest_bragg_peak_of_the_cations": 0.241, "barriers_ev": {"electrons": -0.581, "holes": 2.624}, "r2scan_gap_at_one_k_point_ev": 1.919, "largest_force_left_ev_angstrom": 0.065, "structure_from_learned_potential": {"lattice_angstrom": [[9.228, 5.328, 0.0], [-9.228, 5.328, 0.0], [0.0, 0.0, 48.482]], "sites_fractional": [["Si", 0.003, 0.5066, 0.565], ["Si", 0.1691, 0.8387, 0.5653], ["Si", 0.0022, 0.003, 0.5656], ["Si", 0.1697, 0.3381, 0.5665], ["Si", 0.3348, 0.6723, 0.5647], ["Si", 0.3366, 0.171, 0.5659], ["Si", 0.5015, 0.5021, 0.5642], ["Si", 0.6653, 0.8336, 0.565], ["Si", 0.4987, 0.002, 0.5665], ["Si", 0.6718, 0.3376, 0.5648], ["Si", 0.8326, 0.6699, 0.5644], ["Si", 0.8348, 0.1694, 0.5655], ["C", 0.1687, 0.6716, 0.5519], ["C", 0.3345, 0.0044, 0.5526], ["C", 0.169, 0.1707, 0.5533], ["C", 0.3346, 0.5028, 0.5523], ["C", 0.5013, 0.8374, 0.5523], ["C", 0.5027, 0.336, 0.5522], ["C", 0.6657, 0.668, 0.5519], ["C", 0.8344, 0.0018, 0.5524], ["C", 0.6677, 0.1683, 0.5529], ["C", 0.8357, 0.5038, 0.5517], ["C", 0.0011, 0.8369, 0.5521], ["C", 0.0026, 0.3373, 0.5533], ["Si", 0.1669, 0.6676, 0.5133], ["Si", 0.3335, 0.0007, 0.5136], ["Si", 0.167, 0.1673, 0.5138], ["Si", 0.3332, 0.5002, 0.5133], ["Si", 0.5002, 0.8343, 0.5135], ["Si", 0.5003, 0.3335, 0.5133], ["Si", 0.6663, 0.6668, 0.5131], ["Si", 0.8334, 0.0002, 0.5135], ["Si", 0.6666, 0.1665, 0.5137], ["Si", 0.8338, 0.5006, 0.5131], ["Si", 0.0003, 0.8341, 0.5134], ["Si", 0.0006, 0.334, 0.5138], ["C", 0.1667, 0.5, 0.5004], ["C", 0.3333, 0.8333, 0.5004], ["C", 0.1667, 1.0, 0.5004], ["C", 0.3333, 0.3333, 0.5004], ["C", 0.5, 0.6667, 0.5004], ["C", 0.5, 0.1667, 0.5004], ["C", 0.6667, 0.5, 0.5004], ["C", 0.8333, 0.8333, 0.5004], ["C", 0.6667, 1.0, 0.5004], ["C", 0.8333, 0.3333, 0.5004], ["C", 0.0, 0.6667, 0.5004], ["C", 0.0, 0.1667, 0.5004], ["Si", 0.1667, 0.5, 0.4614], ["Si", 0.3333, 0.8333, 0.4614], ["Si", 0.1667, 1.0, 0.4614], ["Si", 0.3333, 0.3333, 0.4614], ["Si", 0.5, 0.6667, 0.4614], ["Si", 0.5, 0.1667, 0.4614], ["Si", 0.6667, 0.5, 0.4614], ["Si", 0.8333, 0.8333, 0.4614], ["Si", 0.6667, 1.0, 0.4614], ["Si", 0.8333, 0.3333, 0.4614], ["Si", 0.0, 0.6667, 0.4614], ["Si", 0.0, 0.1667, 0.4614], ["C", 0.1667, 0.6667, 0.4484], ["C", 0.3333, 0.0, 0.4484], ["C", 0.1667, 0.1667, 0.4484], ["C", 0.3333, 0.5, 0.4484], ["C", 0.5, 0.8333, 0.4484], ["C", 0.5, 0.3333, 0.4484], ["C", 0.6667, 0.6667, 0.4484], ["C", 0.8333, 0.0, 0.4484], ["C", 0.6667, 0.1667, 0.4484], ["C", 0.8333, 0.5, 0.4484], ["C", 0.0, 0.8333, 0.4484], ["C", 0.0, 0.3333, 0.4484], ["Si", 0.1667, 0.6667, 0.4094], ["Si", 0.3333, 0.0, 0.4094], ["Si", 0.1667, 0.1667, 0.4094], ["Si", 0.3333, 0.5, 0.4094], ["Si", 0.5, 0.8333, 0.4094], ["Si", 0.5, 0.3333, 0.4094], ["Si", 0.6667, 0.6667, 0.4094], ["Si", 0.8333, 0.0, 0.4094], ["Si", 0.6667, 0.1667, 0.4094], ["Si", 0.8333, 0.5, 0.4094], ["Si", 0.0, 0.8333, 0.4094], ["Si", 0.0, 0.3333, 0.4094], ["C", 1.0, 0.5, 0.3966], ["C", 0.1667, 0.8333, 0.3966], ["C", 0.0, 0.0, 0.3966], ["C", 0.1667, 0.3333, 0.3966], ["C", 0.3333, 0.6667, 0.3966], ["C", 0.3333, 0.1667, 0.3966], ["C", 0.5, 0.5, 0.3966], ["C", 0.6667, 0.8333, 0.3966], ["C", 0.5, 1.0, 0.3966], ["C", 0.6667, 0.3333, 0.3966], ["C", 0.8333, 0.6667, 0.3966], ["C", 0.8333, 0.1667, 0.3966], ["Si", 1.0, 0.5, 0.3575], ["Si", 0.1667, 0.8333, 0.3575], ["Si", 0.0, 0.0, 0.3575], ["Si", 0.1667, 0.3333, 0.3575], ["Si", 0.3333, 0.6667, 0.3575], ["Si", 0.3333, 0.1667, 0.3575], ["Si", 0.5, 0.5, 0.3575], ["Si", 0.6667, 0.8333, 0.3575], ["Si", 0.5, 1.0, 0.3575], ["Si", 0.6667, 0.3333, 0.3575], ["Si", 0.8333, 0.6667, 0.3575], ["Si", 0.8333, 0.1667, 0.3575], ["C", 0.1667, 0.6667, 0.3445], ["C", 0.3333, 0.0, 0.3445], ["C", 0.1667, 0.1667, 0.3445], ["C", 0.3333, 0.5, 0.3445], ["C", 0.5, 0.8333, 0.3445], ["C", 0.5, 0.3333, 0.3445], ["C", 0.6667, 0.6667, 0.3445], ["C", 0.8333, 0.0, 0.3445], ["C", 0.6667, 0.1667, 0.3445], ["C", 0.8333, 0.5, 0.3445], ["C", 0.0, 0.8333, 0.3445], ["C", 0.0, 0.3333, 0.3445], ["H", 0.1667, 0.6667, 0.3224], ["H", 0.3333, 0.0, 0.3224], ["H", 0.1667, 0.1667, 0.3224], ["H", 0.3333, 0.5, 0.3224], ["H", 0.5, 0.8333, 0.3224], ["H", 0.5, 0.3333, 0.3224], ["H", 0.6667, 0.6667, 0.3224], ["H", 0.8333, 0.0, 0.3224], ["H", 0.6667, 0.1667, 0.3224], ["H", 0.8333, 0.5, 0.3224], ["H", 0.0, 0.8333, 0.3224], ["H", 0.0, 0.3333, 0.3224], ["Si", 0.9994, 0.5009, 0.9996], ["Si", 0.1659, 0.8328, 0.0006], ["Si", 0.9965, 0.9992, 0.0009], ["Si", 0.1687, 0.3337, 0.9994], ["Si", 0.3328, 0.666, 0.0002], ["Si", 0.3313, 0.1667, 0.9994], ["Si", 0.5041, 0.5058, 0.9975], ["Si", 0.6635, 0.8392, 0.0002], ["Si", 0.4953, 0.9956, 0.002], ["Si", 0.6654, 0.3315, 0.9995], ["Si", 0.8346, 0.6674, 0.997], ["Si", 0.8363, 0.1675, 0.0017], ["C", 0.1651, 0.6666, 0.0129], ["C", 0.3315, 0.0006, 0.0132], ["C", 0.1664, 0.1668, 0.0129], ["C", 0.3348, 0.5001, 0.0121], ["C", 0.4956, 0.8319, 0.0144], ["C", 0.4994, 0.334, 0.0116], ["C", 0.6692, 0.671, 0.0117], ["C", 0.8335, 0.0017, 0.0139], ["C", 0.6655, 0.1643, 0.0128], ["C", 0.8316, 0.4993, 0.0119], ["C", 0.9998, 0.8325, 0.0126], ["C", 0.002, 0.3353, 0.013], ["Si", 0.1662, 0.6666, 0.0519], ["Si", 0.3326, 0.0001, 0.0522], ["Si", 0.1669, 0.167, 0.0518], ["Si", 0.334, 0.5001, 0.0514], ["Si", 0.4991, 0.8327, 0.0525], ["Si", 0.4998, 0.3339, 0.0512], ["Si", 0.6673, 0.6672, 0.051], ["Si", 0.8335, 0.0001, 0.0523], ["Si", 0.6665, 0.1663, 0.0521], ["Si", 0.8328, 0.5003, 0.0513], ["Si", 0.9995, 0.8326, 0.0517], ["Si", 0.0007, 0.3339, 0.052], ["C", 0.1667, 0.5, 0.0648], ["C", 0.3333, 0.8333, 0.0648], ["C", 0.1667, 1.0, 0.0648], ["C", 0.3333, 0.3333, 0.0648], ["C", 0.5, 0.6667, 0.0648], ["C", 0.5, 0.1667, 0.0648], ["C", 0.6667, 0.5, 0.0648], ["C", 0.8333, 0.8333, 0.0648], ["C", 0.6667, 1.0, 0.0648], ["C", 0.8333, 0.3333, 0.0648], ["C", 0.0, 0.6667, 0.0648], ["C", 0.0, 0.1667, 0.0648], ["Si", 0.1667, 0.5, 0.1039], ["Si", 0.3333, 0.8333, 0.1039], ["Si", 0.1667, 1.0, 0.1039], ["Si", 0.3333, 0.3333, 0.1039], ["Si", 0.5, 0.6667, 0.1039], ["Si", 0.5, 0.1667, 0.1039], ["Si", 0.6667, 0.5, 0.1039], ["Si", 0.8333, 0.8333, 0.1039], ["Si", 0.6667, 1.0, 0.1039], ["Si", 0.8333, 0.3333, 0.1039], ["Si", 0.0, 0.6667, 0.1039], ["Si", 0.0, 0.1667, 0.1039], ["C", 0.1667, 0.6667, 0.1169], ["C", 0.3333, 0.0, 0.1169], ["C", 0.1667, 0.1667, 0.1169], ["C", 0.3333, 0.5, 0.1169], ["C", 0.5, 0.8333, 0.1169], ["C", 0.5, 0.3333, 0.1169], ["C", 0.6667, 0.6667, 0.1169], ["C", 0.8333, 0.0, 0.1169], ["C", 0.6667, 0.1667, 0.1169], ["C", 0.8333, 0.5, 0.1169], ["C", 0.0, 0.8333, 0.1169], ["C", 0.0, 0.3333, 0.1169], ["Si", 0.1667, 0.6667, 0.1558], ["Si", 0.3333, 0.0, 0.1558], ["Si", 0.1667, 0.1667, 0.1558], ["Si", 0.3333, 0.5, 0.1558], ["Si", 0.5, 0.8333, 0.1558], ["Si", 0.5, 0.3333, 0.1558], ["Si", 0.6667, 0.6667, 0.1558], ["Si", 0.8333, 0.0, 0.1558], ["Si", 0.6667, 0.1667, 0.1558], ["Si", 0.8333, 0.5, 0.1558], ["Si", 0.0, 0.8333, 0.1558], ["Si", 0.0, 0.3333, 0.1558], ["C", 1.0, 0.5, 0.1687], ["C", 0.1667, 0.8333, 0.1687], ["C", 0.0, 0.0, 0.1687], ["C", 0.1667, 0.3333, 0.1687], ["C", 0.3333, 0.6667, 0.1687], ["C", 0.3333, 0.1667, 0.1687], ["C", 0.5, 0.5, 0.1687], ["C", 0.6667, 0.8333, 0.1687], ["C", 0.5, 1.0, 0.1687], ["C", 0.6667, 0.3333, 0.1687], ["C", 0.8333, 0.6667, 0.1687], ["C", 0.8333, 0.1667, 0.1687], ["Si", 1.0, 0.5, 0.2077], ["Si", 0.1667, 0.8333, 0.2077], ["Si", 0.0, 0.0, 0.2077], ["Si", 0.1667, 0.3333, 0.2077], ["Si", 0.3333, 0.6667, 0.2077], ["Si", 0.3333, 0.1667, 0.2077], ["Si", 0.5, 0.5, 0.2077], ["Si", 0.6667, 0.8333, 0.2077], ["Si", 0.5, 1.0, 0.2077], ["Si", 0.6667, 0.3333, 0.2077], ["Si", 0.8333, 0.6667, 0.2077], ["Si", 0.8333, 0.1667, 0.2077], ["C", 0.1667, 0.6667, 0.2207], ["C", 0.3333, 0.0, 0.2207], ["C", 0.1667, 0.1667, 0.2207], ["C", 0.3333, 0.5, 0.2207], ["C", 0.5, 0.8333, 0.2207], ["C", 0.5, 0.3333, 0.2207], ["C", 0.6667, 0.6667, 0.2207], ["C", 0.8333, 0.0, 0.2207], ["C", 0.6667, 0.1667, 0.2207], ["C", 0.8333, 0.5, 0.2207], ["C", 0.0, 0.8333, 0.2207], ["C", 0.0, 0.3333, 0.2207], ["H", 0.1667, 0.6667, 0.2428], ["H", 0.3333, 0.0, 0.2428], ["H", 0.1667, 0.1667, 0.2428], ["H", 0.3333, 0.5, 0.2428], ["H", 0.5, 0.8333, 0.2428], ["H", 0.5, 0.3333, 0.2428], ["H", 0.6667, 0.6667, 0.2428], ["H", 0.8333, 0.0, 0.2428], ["H", 0.6667, 0.1667, 0.2428], ["H", 0.8333, 0.5, 0.2428], ["H", 0.0, 0.8333, 0.2428], ["H", 0.0, 0.3333, 0.2428], ["O", 0.7039, 0.0418, 0.7004], ["O", 0.768, 0.2076, 0.8647], ["Ba", 0.6075, 0.7896, 0.7982], ["Ba", 0.6915, 0.6577, 0.6461], ["O", 0.7354, 0.8823, 0.746], ["Ba", 0.4385, 0.4857, 0.7332], ["O", 0.1593, 0.3282, 0.9655], ["Ga", 0.2523, 0.4145, 0.7929], ["O", 0.1994, 0.2514, 0.7704], ["O", 0.7676, 0.4031, 0.8052], ["Ga", 0.8267, 0.9957, 0.6125], ["Ga", 0.5964, 0.8813, 0.7227], ["O", 0.307, 0.0273, 0.7825], ["O", 0.84, 0.1642, 0.5994], ["O", 0.3036, 0.7909, 0.9123], ["O", 0.0036, 0.4963, 0.9657], ["O", 0.6724, 0.8319, 0.5987], ["O", 0.4825, 0.8546, 0.6544], ["O", 0.043, 0.9503, 0.7499], ["Ga", 0.1289, 0.6354, 0.8238], ["O", 0.062, 0.304, 0.6787], ["O", 0.8483, 0.6693, 0.9638], ["O", 0.3081, 0.7982, 0.8198], ["O", 0.3148, 0.0174, 0.6563], ["O", 0.9346, 0.5542, 0.7561], ["Ba", 0.2457, 0.7625, 0.761], ["O", 0.0641, 0.0194, 0.8157], ["Ba", 0.5399, 0.2027, 0.6892], ["Ba", 0.9628, 0.1425, 0.7266], ["Ga", 0.1481, 0.9984, 0.951], ["O", 0.93, 0.8515, 0.8679], ["O", 0.3175, 0.1532, 0.965], ["O", 0.0026, 0.5211, 0.5986], ["Ba", 0.9069, 0.2487, 0.8221], ["O", 0.8542, 0.7036, 0.7137], ["O", 0.6249, 0.3904, 0.7293], ["O", 0.5727, 0.0599, 0.8155], ["Ga", 0.8447, 0.5779, 0.7894], ["Ga", 0.3794, 0.9994, 0.8158], ["Ga", 0.0122, 0.3417, 0.9504], ["O", 0.3819, 0.5384, 0.651], ["Ga", 0.6745, 0.9961, 0.6641], ["Ga", 0.8524, 0.7995, 0.7453], ["O", 0.896, 0.4463, 0.6984], ["Ba", 0.5103, 0.9361, 0.8744], ["Ba", 0.7399, 0.7888, 0.9324], ["O", 0.9985, 0.0103, 0.5998], ["O", 0.4967, 0.4957, 0.5993], ["Ba", 0.6415, 0.3462, 0.8497], ["Ga", 0.7122, 0.6968, 0.8674], ["Ba", 0.6087, 0.1886, 0.767], ["Ga", 0.6613, 0.1441, 0.9523], ["Ga", 0.8164, 0.5182, 0.7231], ["Ga", 0.9998, 0.4222, 0.7618], ["Ga", 0.8349, 0.1933, 0.898], ["Ga", 0.0777, 0.457, 0.6981], ["Ba", 0.2442, 0.4799, 0.8791], ["O", 0.1623, 0.8375, 0.599], ["Ga", 0.2149, 0.1677, 0.8396], ["O", 0.6565, 0.8699, 0.9683], ["Ba", 0.8809, 0.3588, 0.6408], ["O", 0.8219, 0.9732, 0.6498], ["O", 0.943, 0.6518, 0.6482], ["O", 0.4031, 0.5744, 0.7783], ["Ga", 0.0159, 0.0181, 0.8907], ["O", 0.8334, 0.6729, 0.5979], ["O", 0.4885, 0.9975, 0.5994], ["O", 0.993, 0.3582, 0.9136], ["O", 0.1515, 0.1843, 0.8739], ["O", 0.0107, 0.712, 0.8111], ["O", 0.9926, 0.9951, 0.9673], ["Ba", 0.1028, 0.8037, 0.684], ["O", 0.5366, 0.3688, 0.6516], ["O", 0.6994, 0.5529, 0.8902], ["O", 0.6352, 0.131, 0.6485], ["O", 0.1161, 0.4944, 0.7945], ["O", 0.6554, 0.1407, 0.9157], ["O", 0.1338, 0.4543, 0.7347], ["O", 0.8397, 0.1811, 0.9667], ["O", 0.2121, 0.6441, 0.687], ["O", 0.4803, 0.927, 0.7423], ["O", 0.8701, 0.234, 0.7666], ["O", 0.3486, 0.1864, 0.5999], ["Ga", 0.9998, 0.6846, 0.6131], ["O", 0.3369, 0.6709, 0.5982], ["Ba", 0.1752, 0.1763, 0.6417], ["Ga", 0.4419, 0.9906, 0.6352], ["O", 0.8644, 0.0382, 0.9028], ["O", 0.4881, 0.9947, 0.9669], ["O", 0.7514, 0.6982, 0.8296], ["O", 0.0769, 0.5236, 0.8535], ["O", 0.659, 0.3082, 0.9656], ["Ga", 0.517, 0.333, 0.6157], ["Ba", 0.5097, 0.3537, 0.9294], ["Ba", 0.0006, 0.6473, 0.9197], ["O", 0.1855, 0.3526, 0.6009], ["O", 0.5658, 0.7342, 0.8724], ["O", 0.2496, 0.3491, 0.8281], ["O", 0.5126, 0.5099, 0.9644], ["O", 0.7641, 0.6753, 0.7741], ["Ga", 0.3863, 0.681, 0.6732], ["O", 0.1798, 0.8442, 0.9654], ["Ga", 0.3412, 0.8232, 0.9479], ["O", 0.6737, 0.344, 0.5986], ["Ga", 0.1551, 0.0633, 0.7789], ["Ga", 0.3423, 0.5242, 0.6148], ["Ga", 0.9502, 0.8278, 0.8302], ["O", 0.5146, 0.7103, 0.7019], ["O", 0.0898, 0.9433, 0.9163], ["O", 0.3571, 0.1184, 0.8416], ["O", 0.3324, 0.6744, 0.9669]]}, "structure_after_r2scan": {"lattice_angstrom": [[9.228, 5.328, 0.0], [-9.228, 5.328, 0.0], [0.0, 0.0, 48.482]], "sites_fractional": [["Si", 0.0018, 0.5039, 0.5649], ["Si", 0.1678, 0.8362, 0.5654], ["Si", 0.0002, 0.0005, 0.5656], ["Si", 0.1679, 0.3352, 0.5663], ["Si", 0.3336, 0.6701, 0.565], ["Si", 0.3349, 0.1683, 0.5657], ["Si", 0.5008, 0.5001, 0.564], ["Si", 0.664, 0.8314, 0.5649], ["Si", 0.498, 0.9997, 0.5666], ["Si", 0.671, 0.3357, 0.5647], ["Si", 0.832, 0.668, 0.5642], ["Si", 0.8335, 0.1673, 0.5655], ["C", 0.168, 0.6696, 0.552], ["C", 0.3337, 0.0021, 0.5528], ["C", 0.1674, 0.1681, 0.5533], ["C", 0.3336, 0.5009, 0.5524], ["C", 0.5001, 0.8353, 0.5524], ["C", 0.5017, 0.334, 0.5522], ["C", 0.6651, 0.6663, 0.5519], ["C", 0.8329, 1.0, 0.5524], ["C", 0.6667, 0.1664, 0.5529], ["C", 0.8348, 0.5019, 0.5516], ["C", 0.0004, 0.8353, 0.5522], ["C", 0.0011, 0.3349, 0.5533], ["Si", 0.1669, 0.6673, 0.5133], ["Si", 0.3333, 0.0002, 0.5137], ["Si", 0.1667, 0.1668, 0.5138], ["Si", 0.3331, 0.5, 0.5134], ["Si", 0.5, 0.834, 0.5135], ["Si", 0.5002, 0.3332, 0.5133], ["Si", 0.6662, 0.6665, 0.513], ["Si", 0.8331, 0.9999, 0.5135], ["Si", 0.6665, 0.1662, 0.5137], ["Si", 0.8337, 0.5002, 0.5131], ["Si", 0.0002, 0.8339, 0.5134], ["Si", 0.0003, 0.3336, 0.5137], ["C", 0.1667, 0.5, 0.5004], ["C", 0.3333, 0.8333, 0.5004], ["C", 0.1667, 1.0, 0.5004], ["C", 0.3333, 0.3333, 0.5004], ["C", 0.5, 0.6667, 0.5004], ["C", 0.5, 0.1667, 0.5004], ["C", 0.6667, 0.5, 0.5004], ["C", 0.8333, 0.8333, 0.5004], ["C", 0.6667, 1.0, 0.5004], ["C", 0.8333, 0.3333, 0.5004], ["C", 0.0, 0.6667, 0.5004], ["C", 0.0, 0.1667, 0.5004], ["Si", 0.1667, 0.5, 0.4614], ["Si", 0.3333, 0.8333, 0.4614], ["Si", 0.1667, 1.0, 0.4614], ["Si", 0.3333, 0.3333, 0.4614], ["Si", 0.5, 0.6667, 0.4614], ["Si", 0.5, 0.1667, 0.4614], ["Si", 0.6667, 0.5, 0.4614], ["Si", 0.8333, 0.8333, 0.4614], ["Si", 0.6667, 1.0, 0.4614], ["Si", 0.8333, 0.3333, 0.4614], ["Si", 0.0, 0.6667, 0.4614], ["Si", 0.0, 0.1667, 0.4614], ["C", 0.1667, 0.6667, 0.4484], ["C", 0.3333, 0.0, 0.4484], ["C", 0.1667, 0.1667, 0.4484], ["C", 0.3333, 0.5, 0.4484], ["C", 0.5, 0.8333, 0.4484], ["C", 0.5, 0.3333, 0.4484], ["C", 0.6667, 0.6667, 0.4484], ["C", 0.8333, 0.0, 0.4484], ["C", 0.6667, 0.1667, 0.4484], ["C", 0.8333, 0.5, 0.4484], ["C", 0.0, 0.8333, 0.4484], ["C", 0.0, 0.3333, 0.4484], ["Si", 0.1667, 0.6667, 0.4094], ["Si", 0.3333, 0.0, 0.4094], ["Si", 0.1667, 0.1667, 0.4094], ["Si", 0.3333, 0.5, 0.4094], ["Si", 0.5, 0.8333, 0.4094], ["Si", 0.5, 0.3333, 0.4094], ["Si", 0.6667, 0.6667, 0.4094], ["Si", 0.8333, 0.0, 0.4094], ["Si", 0.6667, 0.1667, 0.4094], ["Si", 0.8333, 0.5, 0.4094], ["Si", 0.0, 0.8333, 0.4094], ["Si", 0.0, 0.3333, 0.4094], ["C", 1.0, 0.5, 0.3966], ["C", 0.1667, 0.8333, 0.3966], ["C", 0.0, 0.0, 0.3966], ["C", 0.1667, 0.3333, 0.3966], ["C", 0.3333, 0.6667, 0.3966], ["C", 0.3333, 0.1667, 0.3966], ["C", 0.5, 0.5, 0.3966], ["C", 0.6667, 0.8333, 0.3966], ["C", 0.5, 1.0, 0.3966], ["C", 0.6667, 0.3333, 0.3966], ["C", 0.8333, 0.6667, 0.3966], ["C", 0.8333, 0.1667, 0.3966], ["Si", 1.0, 0.5, 0.3575], ["Si", 0.1667, 0.8333, 0.3575], ["Si", 0.0, 0.0, 0.3575], ["Si", 0.1667, 0.3333, 0.3575], ["Si", 0.3333, 0.6667, 0.3575], ["Si", 0.3333, 0.1667, 0.3575], ["Si", 0.5, 0.5, 0.3575], ["Si", 0.6667, 0.8333, 0.3575], ["Si", 0.5, 1.0, 0.3575], ["Si", 0.6667, 0.3333, 0.3575], ["Si", 0.8333, 0.6667, 0.3575], ["Si", 0.8333, 0.1667, 0.3575], ["C", 0.1667, 0.6667, 0.3445], ["C", 0.3333, 0.0, 0.3445], ["C", 0.1667, 0.1667, 0.3445], ["C", 0.3333, 0.5, 0.3445], ["C", 0.5, 0.8333, 0.3445], ["C", 0.5, 0.3333, 0.3445], ["C", 0.6667, 0.6667, 0.3445], ["C", 0.8333, 0.0, 0.3445], ["C", 0.6667, 0.1667, 0.3445], ["C", 0.8333, 0.5, 0.3445], ["C", 0.0, 0.8333, 0.3445], ["C", 0.0, 0.3333, 0.3445], ["H", 0.1667, 0.6667, 0.3224], ["H", 0.3333, 0.0, 0.3224], ["H", 0.1667, 0.1667, 0.3224], ["H", 0.3333, 0.5, 0.3224], ["H", 0.5, 0.8333, 0.3224], ["H", 0.5, 0.3333, 0.3224], ["H", 0.6667, 0.6667, 0.3224], ["H", 0.8333, 0.0, 0.3224], ["H", 0.6667, 0.1667, 0.3224], ["H", 0.8333, 0.5, 0.3224], ["H", 0.0, 0.8333, 0.3224], ["H", 0.0, 0.3333, 0.3224], ["Si", 0.9991, 0.4985, 0.9996], ["Si", 0.1656, 0.8302, 0.0011], ["Si", 0.9962, 0.9975, 0.0009], ["Si", 0.1686, 0.3314, 0.9998], ["Si", 0.3326, 0.6634, 0.0004], ["Si", 0.3303, 0.1639, 0.9997], ["Si", 0.5028, 0.503, 0.9977], ["Si", 0.6636, 0.8383, 0.0001], ["Si", 0.4945, 0.9935, 0.0022], ["Si", 0.6652, 0.3291, 0.9995], ["Si", 0.8344, 0.6654, 0.9972], ["Si", 0.8357, 0.1652, 0.002], ["C", 0.1648, 0.6641, 0.0129], ["C", 0.3311, 0.9986, 0.0134], ["C", 0.1659, 0.1648, 0.0131], ["C", 0.3346, 0.4981, 0.0123], ["C", 0.4955, 0.8301, 0.0143], ["C", 0.4992, 0.3321, 0.0114], ["C", 0.6686, 0.6693, 0.0114], ["C", 0.8334, 0.9999, 0.0139], ["C", 0.665, 0.1625, 0.0129], ["C", 0.8314, 0.4972, 0.0118], ["C", 0.9994, 0.8308, 0.0127], ["C", 0.0016, 0.3334, 0.0131], ["Si", 0.166, 0.6661, 0.0519], ["Si", 0.3326, 0.9997, 0.0523], ["Si", 0.1668, 0.1666, 0.0519], ["Si", 0.334, 0.4997, 0.0515], ["Si", 0.499, 0.8323, 0.0525], ["Si", 0.4998, 0.3335, 0.0512], ["Si", 0.6672, 0.6671, 0.0509], ["Si", 0.8335, 0.9998, 0.0524], ["Si", 0.6663, 0.1658, 0.0522], ["Si", 0.8327, 0.4998, 0.0513], ["Si", 0.9994, 0.8323, 0.0517], ["Si", 0.0006, 0.3336, 0.052], ["C", 0.1667, 0.5, 0.0648], ["C", 0.3333, 0.8333, 0.0648], ["C", 0.1667, 1.0, 0.0648], ["C", 0.3333, 0.3333, 0.0648], ["C", 0.5, 0.6667, 0.0648], ["C", 0.5, 0.1667, 0.0648], ["C", 0.6667, 0.5, 0.0648], ["C", 0.8333, 0.8333, 0.0648], ["C", 0.6667, 1.0, 0.0648], ["C", 0.8333, 0.3333, 0.0648], ["C", 0.0, 0.6667, 0.0648], ["C", 0.0, 0.1667, 0.0648], ["Si", 0.1667, 0.5, 0.1039], ["Si", 0.3333, 0.8333, 0.1039], ["Si", 0.1667, 1.0, 0.1039], ["Si", 0.3333, 0.3333, 0.1039], ["Si", 0.5, 0.6667, 0.1039], ["Si", 0.5, 0.1667, 0.1039], ["Si", 0.6667, 0.5, 0.1039], ["Si", 0.8333, 0.8333, 0.1039], ["Si", 0.6667, 1.0, 0.1039], ["Si", 0.8333, 0.3333, 0.1039], ["Si", 0.0, 0.6667, 0.1039], ["Si", 0.0, 0.1667, 0.1039], ["C", 0.1667, 0.6667, 0.1169], ["C", 0.3333, 0.0, 0.1169], ["C", 0.1667, 0.1667, 0.1169], ["C", 0.3333, 0.5, 0.1169], ["C", 0.5, 0.8333, 0.1169], ["C", 0.5, 0.3333, 0.1169], ["C", 0.6667, 0.6667, 0.1169], ["C", 0.8333, 0.0, 0.1169], ["C", 0.6667, 0.1667, 0.1169], ["C", 0.8333, 0.5, 0.1169], ["C", 0.0, 0.8333, 0.1169], ["C", 0.0, 0.3333, 0.1169], ["Si", 0.1667, 0.6667, 0.1558], ["Si", 0.3333, 0.0, 0.1558], ["Si", 0.1667, 0.1667, 0.1558], ["Si", 0.3333, 0.5, 0.1558], ["Si", 0.5, 0.8333, 0.1558], ["Si", 0.5, 0.3333, 0.1558], ["Si", 0.6667, 0.6667, 0.1558], ["Si", 0.8333, 0.0, 0.1558], ["Si", 0.6667, 0.1667, 0.1558], ["Si", 0.8333, 0.5, 0.1558], ["Si", 0.0, 0.8333, 0.1558], ["Si", 0.0, 0.3333, 0.1558], ["C", 1.0, 0.5, 0.1687], ["C", 0.1667, 0.8333, 0.1687], ["C", 0.0, 0.0, 0.1687], ["C", 0.1667, 0.3333, 0.1687], ["C", 0.3333, 0.6667, 0.1687], ["C", 0.3333, 0.1667, 0.1687], ["C", 0.5, 0.5, 0.1687], ["C", 0.6667, 0.8333, 0.1687], ["C", 0.5, 1.0, 0.1687], ["C", 0.6667, 0.3333, 0.1687], ["C", 0.8333, 0.6667, 0.1687], ["C", 0.8333, 0.1667, 0.1687], ["Si", 1.0, 0.5, 0.2077], ["Si", 0.1667, 0.8333, 0.2077], ["Si", 0.0, 0.0, 0.2077], ["Si", 0.1667, 0.3333, 0.2077], ["Si", 0.3333, 0.6667, 0.2077], ["Si", 0.3333, 0.1667, 0.2077], ["Si", 0.5, 0.5, 0.2077], ["Si", 0.6667, 0.8333, 0.2077], ["Si", 0.5, 1.0, 0.2077], ["Si", 0.6667, 0.3333, 0.2077], ["Si", 0.8333, 0.6667, 0.2077], ["Si", 0.8333, 0.1667, 0.2077], ["C", 0.1667, 0.6667, 0.2207], ["C", 0.3333, 0.0, 0.2207], ["C", 0.1667, 0.1667, 0.2207], ["C", 0.3333, 0.5, 0.2207], ["C", 0.5, 0.8333, 0.2207], ["C", 0.5, 0.3333, 0.2207], ["C", 0.6667, 0.6667, 0.2207], ["C", 0.8333, 0.0, 0.2207], ["C", 0.6667, 0.1667, 0.2207], ["C", 0.8333, 0.5, 0.2207], ["C", 0.0, 0.8333, 0.2207], ["C", 0.0, 0.3333, 0.2207], ["H", 0.1667, 0.6667, 0.2428], ["H", 0.3333, 0.0, 0.2428], ["H", 0.1667, 0.1667, 0.2428], ["H", 0.3333, 0.5, 0.2428], ["H", 0.5, 0.8333, 0.2428], ["H", 0.5, 0.3333, 0.2428], ["H", 0.6667, 0.6667, 0.2428], ["H", 0.8333, 0.0, 0.2428], ["H", 0.6667, 0.1667, 0.2428], ["H", 0.8333, 0.5, 0.2428], ["H", 0.0, 0.8333, 0.2428], ["H", 0.0, 0.3333, 0.2428], ["O", 0.6947, 0.0238, 0.7029], ["O", 0.7703, 0.1641, 0.8651], ["Ba", 0.608, 0.7949, 0.7969], ["Ba", 0.6891, 0.6543, 0.6435], ["O", 0.7454, 0.8552, 0.7449], ["Ba", 0.4942, 0.498, 0.7387], ["O", 0.1608, 0.325, 0.966], ["Ga", 0.2563, 0.3927, 0.7945], ["O", 0.2062, 0.2278, 0.7729], ["O", 0.7457, 0.3681, 0.8064], ["Ga", 0.8223, 0.9921, 0.6126], ["Ga", 0.6015, 0.858, 0.724], ["O", 0.305, 0.9972, 0.7842], ["O", 0.8374, 0.1608, 0.5996], ["O", 0.303, 0.7826, 0.9131], ["O", 0.0033, 0.4913, 0.9654], ["O", 0.6701, 0.8279, 0.5988], ["O", 0.4807, 0.8402, 0.6558], ["O", 0.0455, 0.9263, 0.7521], ["Ga", 0.1129, 0.6019, 0.826], ["O", 0.0707, 0.2785, 0.6816], ["O", 0.8468, 0.6651, 0.9639], ["O", 0.2896, 0.7658, 0.8225], ["O", 0.3124, 0.9998, 0.6568], ["O", 0.929, 0.5199, 0.7589], ["Ba", 0.2453, 0.7209, 0.7627], ["O", 0.0595, 0.9919, 0.8174], ["Ba", 0.5292, 0.1973, 0.6878], ["Ba", 0.9677, 0.1202, 0.728], ["Ga", 0.1458, 0.9917, 0.9519], ["O", 0.9238, 0.816, 0.8706], ["O", 0.3156, 0.1479, 0.9653], ["O", 0.0012, 0.516, 0.5986], ["Ba", 0.9257, 0.2162, 0.8255], ["O", 0.8627, 0.6744, 0.7161], ["O", 0.6334, 0.3591, 0.7313], ["O", 0.5605, 0.0183, 0.8182], ["Ga", 0.8302, 0.5426, 0.7907], ["Ga", 0.3695, 0.9667, 0.8181], ["Ga", 0.0116, 0.3348, 0.9512], ["O", 0.3765, 0.5244, 0.6504], ["Ga", 0.6719, 0.9848, 0.6661], ["Ga", 0.8602, 0.7725, 0.7471], ["O", 0.9048, 0.428, 0.6981], ["Ba", 0.5118, 0.9056, 0.8767], ["Ba", 0.7112, 0.7564, 0.9337], ["O", 0.9935, 0.0057, 0.5999], ["O", 0.4953, 0.4921, 0.5992], ["Ba", 0.6407, 0.3015, 0.8529], ["Ga", 0.6985, 0.6634, 0.8682], ["Ba", 0.6063, 0.1559, 0.7693], ["Ga", 0.6606, 0.1377, 0.9527], ["Ga", 0.8239, 0.4884, 0.7245], ["Ga", 0.9934, 0.3876, 0.7648], ["Ga", 0.8349, 0.1673, 0.8997], ["Ga", 0.0836, 0.4332, 0.6998], ["Ba", 0.2404, 0.4574, 0.8812], ["O", 0.1608, 0.8339, 0.5992], ["Ga", 0.2104, 0.1416, 0.8413], ["O", 0.6579, 0.8704, 0.9681], ["Ba", 0.873, 0.3516, 0.64], ["O", 0.8191, 0.9672, 0.6501], ["O", 0.9404, 0.6422, 0.6479], ["O", 0.4019, 0.5586, 0.7812], ["Ga", 0.0052, 0.9885, 0.8921], ["O", 0.8331, 0.6696, 0.5978], ["O", 0.4913, 0.9953, 0.5998], ["O", 0.9925, 0.3347, 0.914], ["O", 0.1292, 0.155, 0.8735], ["O", 0.9885, 0.6743, 0.8141], ["O", 0.992, 0.9923, 0.9672], ["Ba", 0.1026, 0.7778, 0.6841], ["O", 0.5407, 0.3635, 0.6509], ["O", 0.6907, 0.5143, 0.8883], ["O", 0.6322, 0.118, 0.65], ["O", 0.1118, 0.4658, 0.7967], ["O", 0.6573, 0.1307, 0.9159], ["O", 0.1252, 0.4266, 0.7372], ["O", 0.839, 0.1777, 0.967], ["O", 0.2177, 0.6232, 0.6901], ["O", 0.4945, 0.8799, 0.7506], ["O", 0.8685, 0.1984, 0.77], ["O", 0.3456, 0.1824, 0.5999], ["Ga", 0.9985, 0.679, 0.6127], ["O", 0.3352, 0.6671, 0.5986], ["Ba", 0.1683, 0.1634, 0.6409], ["Ga", 0.4411, 0.9757, 0.6354], ["O", 0.8508, 0.0037, 0.9042], ["O", 0.4859, 0.9921, 0.9669], ["O", 0.7401, 0.7006, 0.8306], ["O", 0.0616, 0.4843, 0.8547], ["O", 0.6586, 0.3032, 0.9654], ["Ga", 0.5145, 0.3281, 0.6149], ["Ba", 0.5035, 0.3409, 0.9307], ["Ba", 0.9979, 0.6417, 0.921], ["O", 0.1818, 0.3465, 0.6008], ["O", 0.5492, 0.6889, 0.879], ["O", 0.246, 0.3231, 0.8297], ["O", 0.5108, 0.5063, 0.9643], ["O", 0.7511, 0.6384, 0.7737], ["Ga", 0.389, 0.6633, 0.6741], ["O", 0.1786, 0.8388, 0.9659], ["Ga", 0.3388, 0.8187, 0.9487], ["O", 0.6735, 0.3419, 0.5986], ["Ga", 0.1567, 0.0382, 0.781], ["Ga", 0.3384, 0.5173, 0.6142], ["Ga", 0.9402, 0.8021, 0.8324], ["O", 0.5227, 0.6926, 0.7017], ["O", 0.1003, 0.9358, 0.9168], ["O", 0.3502, 0.0903, 0.8433], ["O", 0.3325, 0.6692, 0.967]]}, "definitions": "The barrier for holes is the channel's valence edge less the insulator's, and that for electrons is the insulator's conduction edge less the channel's. By our own rule, the glass's valence edge passes over one filled level for every 20 anions, which in oxides usually puts it 0.2 to 0.7 eV under the highest, and with nitrogen can put it further. Its conduction edge passes over up to as many empty levels that are spread over fewer than ten atoms.", "run_times": ["r²SCAN and HSE06 on the channel's crystal (8 atoms): 8 s on 16 vCPUs (Intel Xeon).", "melt, quench and vibrations of the glass with PET-MAD, 6 runs (108 atoms): 1,372 to 1,955 s each on 4 vCPUs (AMD EPYC).", "r²SCAN relaxation of the glass in the DFT code, 6 runs (108 atoms): 368 to 705 s each on 16 vCPUs (Intel Xeon).", "levels of the glass in the DFT code, once with HSE06 and twice with dielectric-dependent PBE0, 6 runs (108 atoms): 578 to 1,204 s each on 16 vCPUs (Intel Xeon).", "melt and quench of the insulator on the channel with PET-MAD, 10 runs (279 atoms): 1,288 to 1,830 s each on 16 vCPUs (AMD EPYC).", "r²SCAN relaxation of the stack in the DFT code, 10 runs (375 atoms): 251 to 563 s each on 16 vCPUs (Intel Xeon)."]}